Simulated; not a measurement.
{"formula": "BaAl4Se7", "space_group": "Pmn2_1", "property": "effective masses", "method": {"name": "r²SCAN+rVV10 without spin–orbit coupling or phonons, as the bare bands' conductivity masses, averaged over each edge's carriers at 300 K", "program": "The DFT code and BoltzTraP2 26.3.1", "known_error": "In our tests against HSE06 with spin–orbit coupling, r²SCAN's mean masses were 8% off for the electrons of 12 semiconductors and 13% off for the holes of nine, which were mostly too light."}, "notes": ["A carrier's mass is the harmonic mean over directions.", "The distance to the next band is the least at one k-point, among the states within 0.1 eV of the edge.", "Spin–orbit coupling splits a degenerate valence top, and can make the holes' density-of-states mass lighter.", "Coordinates of k are in the reciprocal axes of the conventional cell.", "The remaining notes are on the crystal's structure and ground state.", "The gap in r²SCAN+rVV10 is typically 20 to 30% too narrow, by our tests."], "structure": {"cell": {"a": 15.454, "b": 6.515, "c": 6.191}, "sites": [["Ba", "2a", 0, 0.1526, 0], ["Al", "4b", 0.1199, 0.6695, 0.3723], ["Al", "4b", 0.2485, 0.1845, 0.3896], ["Se", "2a", 0, 0.8634, 0.4939], ["Se", "4b", 0.1138, 0.3234, 0.4862], ["Se", "4b", 0.1152, 0.6887, 0.9894], ["Se", "4b", 0.2452, 0.1744, 0.9951]], "relaxed_in": "r²SCAN+rVV10", "starting_structure": "a calculated one from the Alexandria database"}, "values": {"electron_mass_mₑ": 0.44, "electron_masses_by_direction_mₑ": {"along a": 0.2, "along c": 0.86, "along b": 1.5}, "electron_density_of_states_mass_mₑ": 0.63, "effective_density_of_conduction_states_at_300_K_per_cm3": 1.2e+19, "conduction_bottom_at": "Γ", "distance_to_the_next_conduction_band_eV": 0.41, "hole_mass_mₑ": 1.6, "hole_masses_by_direction_mₑ": {"along b": 1.0, "along c": 1.4, "along a": 9.3}, "hole_density_of_states_mass_mₑ": 3.0, "effective_density_of_valence_states_at_300_K_per_cm3": 1.3e+20, "valence_top_at": "zone-boundary point k = (0.5, 0, 0.5)", "distance_to_the_next_valence_band_eV": 0.0}, "ground_state": {"method": "r²SCAN+rVV10", "program": "dft", "energy_above_hull_meV_per_atom": 12, "magnetic_order": "none"}, "notes_on_the_results": {"notes": ["Two bands meet at the valence top, to within 5 meV."]}, "run_times": {"this_property": ["r²SCAN+rVV10 single point with band energies, 6 runs (24 atoms, 18 k-points): from 26 s (bands at 24 k-points) to 4.5 min (bands at 320 k-points) on 16 vCPUs, summing to 17 min.", "BoltzTraP2, band interpolation and Boltzmann transport (24 atoms, 7 bands, 631 irreducible k-points): 9 s on 4 vCPUs (AMD EPYC).", "Together these used 4.6 vCPU-hours."]}}